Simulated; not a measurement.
{"formula": "YTl3", "space_group": "Pm-3m", "property": "Bader charges", "method": {"name": "r²SCAN, with Bader's analysis of the density", "program": "our DFT code", "known_error": "In our tests on over 100 crystals, our DFT code's and VASP's mean charges of an element differed by 0.01 e in the median, and by about 0.3 e at most, in perchlorates, where our DFT code's match a calculation with all the electrons."}, "notes": ["A Bader charge is not an oxidation state: in a salt it's usually smaller, and in an alloy it also counts how the atoms share the space.", "Our own script averages the atoms' charges, and gives any maximum of the density on a bond between two like atoms of a non-metal or metalloid to those atoms.", "Electrons between the atoms, as in an electride, count as an atom's unless the density has a maximum there.", "The values leave out spin–orbit coupling."], "caution": "The crystal's structure or ground state is in some doubt; see the notes after the results.", "structure": {"cell": {"a": 4.732}, "sites": [["Y", "1a", 0, 0, 0], ["Tl", "3c", 0, 0.5, 0.5]], "relaxed_in": "r²SCAN", "starting_structure": "a measured one from the Crystallography Open Database"}, "values": {"mean_charges_e": {"Y": 1.56, "Tl": -0.52}, "mean_basin_volumes_Å3": {"Y": 18.0, "Tl": 29.3}}, "ground_state": {"method": "r²SCAN", "program": "our DFT code", "energy_above_hull_meV_per_atom": 0, "magnetic_order": "none"}, "notes_on_the_results": {"notes": ["The remaining notes are on the crystal's structure and ground state.", "Learned potentials relaxed some other structures of this formula and put them higher, and DFT didn't calculate them, so one may still be lower.", "Spin–orbit coupling takes the ground state's density of states at the Fermi level from 0.49 to 0.60 per eV per atom."]}, "run_times": {"this_property": ["Our DFT code, r²SCAN single point with Bader charges (4 atoms, 2,048 k-points): 8 s on 4 vCPUs (AMD EPYC)."]}}